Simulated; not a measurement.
{"formula": "NbBi", "space_group": "Pmma", "property": "electric field gradients and quadrupole couplings", "method": {"name": "r²SCAN+rVV10", "program": "dft", "known_error": "In our tests on 74 crystals, 83 quadrupole couplings of various elements lay typically 10% from the measured ones, and within 25% four times in five, though small ones can be far off."}, "notes": ["The gradients are for atoms at rest. Vzz is the tensor's principal value of largest size. A coupling is the size of eQVzz/h, for the isotope's tabulated quadrupole moment Q (Stone, IAEA, INDC(NDS)-0833, 2021, and for Bi arXiv:2503.19488). A site's number counts its element's sites in the structure's order. The gradients are calculated with harder PAW data than usual, which can change the gradients at elements other than Bi by about a tenth.", "Spin–orbit coupling is left out, which can move the gradients at and beside Bi. In our tests it moved some heavy elements' by next to nothing, and Bi's in Bi₂Se₃ by over half."], "caution": "Some of these results are doubtful; see the notes after them.", "values": {"sites": {"Nb1": {"Vzz_1e21_V_per_m2": 12.6, "asymmetry": 0.0, "isotope": "93Nb", "quadrupole_coupling_size_MHz": 97.6, "highest_NQR_line_MHz": 16.3}, "Nb2": {"Vzz_1e21_V_per_m2": -9.24, "asymmetry": 0.5, "isotope": "93Nb", "quadrupole_coupling_size_MHz": 71.5, "highest_NQR_line_MHz": 11.7}, "Bi1": {"Vzz_1e21_V_per_m2": 68.1, "asymmetry": 0.21, "Vzz_axis": "along a", "isotope": "209Bi", "quadrupole_coupling_size_MHz": 695, "highest_NQR_line_MHz": 115}, "Bi2": {"Vzz_1e21_V_per_m2": 42.9, "asymmetry": 0.35, "Vzz_axis": "along b", "isotope": "209Bi", "quadrupole_coupling_size_MHz": 438, "highest_NQR_line_MHz": 72.3}}}, "structure": {"cell": {"a": 5.62, "b": 4.604, "c": 7.794}, "sites": [["Nb", "2a", 0, 0, 0], ["Nb", "2f", 0.25, 0.5, 0.1189], ["Bi", "2e", 0.25, 0, 0.3556], ["Bi", "2f", 0.25, 0.5, 0.7489]], "relaxed_in": "r²SCAN+rVV10", "starting_structure": "a calculated one from the Open Quantum Materials Database"}, "ground_state": {"method": "r²SCAN+rVV10", "program": "dft", "energy_above_hull_meV_per_atom": 90, "magnetic_order": "none"}, "notes_on_the_results": {"notes": ["By Löwdin's projections, Bi1's p orbital along the axis of Vzz holds 0.92 electrons, and the two across it 1.17 each on average; Bi2's p orbital along the axis of Vzz holds 1.00 electrons, and the two across it 1.11 each on average. These counts move charge from anions to cations, so they compare only between sites with like neighbours, and to about 0.03 electron. In our tests such counts followed large changes of a gradient, but not always those of about 10%.", "At Nb1 and Nb2, a coarser mesh of k-points may change the gradient by up to a quarter, or by 0.04 × 10²¹ V/m² where it is small.", "The remaining notes are on the crystal's structure and ground state.", "Another structure of this formula, one from our own calculations in space group P4/nmm, lies 88 meV per atom below the crystal."]}, "run_times": {"this_property": ["r²SCAN+rVV10 single point with electric field gradients, 2 runs (8 atoms, 800 eV cutoff): 39 s (972 k-points) and 64 s (2,002 k-points) on 16 vCPUs (AMD EPYC).", "r²SCAN+rVV10 single point (8 atoms, 450 k-points): 11 s on 16 vCPUs (AMD EPYC).", "Together these used 30 vCPU-minutes."]}}